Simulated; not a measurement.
{"formula": "CsCdAuS2", "space_group": "Cmme", "property": "an insulator's optical gap, which is its quasiparticle gap less the exciton's binding", "method": {"name": "G₀W₀ with the Bethe–Salpeter equation, starting from the crystal as relaxed in r²SCAN+rVV10", "program": "dft", "as_run": ["Optical gap by G₀W₀ and the Bethe–Salpeter equation, in the DFT code, from r²SCAN's states on its structure from r²SCAN+rVV10. Spin–orbit coupling, phonons and the ions' screening are left out."], "by_quantity": ["optical gap: G₀W₀ and the Bethe–Salpeter equation, for the lowest exciton, which may be dark or indirect; estimated for the indirect exciton, with the direct one at 3.61 eV"], "in_general": "The lowest singlet exciton's binding energy is taken off G₀W₀'s gap from r²SCAN, which copper can make 1 eV too low. Spin–orbit coupling, phonons and the ions' screening are left out. The result missed 45 measured optical gaps above 3 eV by 0.4 eV on average, against HSE06's 0.8. It was 0.3 eV too high in d⁰ and f⁰ oxides under 5 eV, probably partly because our basis is incomplete, and averaged 0.3 too low above 5 eV. The DFT code calculates the quasiparticle levels and solves the equation. Our own scripts extrapolate both in k-points and basis, subtract the binding from the gap, and use the Wannier–Mott formula for an exciton that is too wide.", "caveats": ["No parameter was fitted to measurement, but r²SCAN is G₀W₀'s usual start here because it came nearest to measured gaps in tests, which may have included this crystal."]}, "notes": ["Optical gap by G₀W₀ and the Bethe–Salpeter equation, in the DFT code, from r²SCAN's states on its structure from r²SCAN+rVV10. Spin–orbit coupling, phonons and the ions' screening are left out."], "values": {"optical_gap_by_G₀W₀_and_the_Bethe–Salpeter_equation_in_eV": "3.35 (estimated for the indirect exciton, with the direct one at 3.61 eV)", "energy_of_the_lowest_direct_exciton_by_G₀W₀_and_the_Bethe–Salpeter_equation_in_eV": 3.61, "excess_of_the_least_direct_gap_over_the_band_gap_by_G₀W₀_before_the_exciton_in_eV": 0.26, "binding_energy_of_the_exciton_that_the_optical_gap_counts_in_eV": 0.3, "band_gap_by_G₀W₀_before_the_exciton_in_eV": 3.65, "is_found_to_have_a_dark_or_weak_lowest_exciton_with_no_bright_line_within_0.4_eV_(counted_as_no_if_its_brightness_isn't_calculated)": false}, "structure": {"cell": {"a": 6.532, "b": 13.949, "c": 6.056}, "sites": [["Cs", "4g", 0, 0.25, 0.2713], ["Cd", "4a", 0.25, 0, 0], ["Au", "4d", 0, 0, 0.5], ["S", "8m", 0, 0.1103, 0.7869]], "relaxed_in": "r²SCAN+rVV10", "starting_structure": "a measured one from the Crystallography Open Database"}, "notes_on_the_results": {"notes": ["Band gap by G₀W₀: 3.65 eV, indirect, from the zone-boundary point k = (0, 0, 0.5) to a point near k = (0, 0, 0.11). The least direct gap is 3.91 eV, at the zone-boundary point k = (0, 1, 0). Here k is in the reciprocal axes of the conventional cell.", "On r²SCAN's bands, all moved by one shift, the equation binds the lowest singlet exciton by 0.30 eV below the least direct gap, with an electronic permittivity of 4.44 in the random-phase approximation, after numerical corrections to the 0.27 and 0.28 eV that meshes of 162 and 525 k-points give. G₀W₀'s own levels, by a run on a coarse mesh, hardly change that.", "The lowest singlet is bright.", "Optical gap: 3.35 eV, with a numerical error of about 0.08 eV. That is an estimate of the indirect exciton's energy. Only the direct exciton is calculated, which lies at 3.61 eV, and the indirect one is taken to be bound as strongly. A compact exciton gains less from an indirect gap, so the real edge may lie somewhat higher. Light makes an indirect exciton only with a phonon, so absorption begins weakly."], "on_the_method": {"caveats": ["Optical gap: 3.35 eV, with a numerical error of about 0.08 eV. That is an estimate of the indirect exciton's energy."], "uncertainty_of_the_calculation": {"optical gap": "0.08 eV"}}}, "run_times": {"this_calculation": ["G₀W₀@r²SCAN quasiparticle energies with their ground state, 3 runs (10 atoms): from 27 s (6 k-points, 686 bands, 100 eV screening cutoff) to 72 s (6 k-points, 734 bands, 105 eV screening cutoff) on 4 vCPUs (Intel Xeon), summing to 2.4 min.", "G₀W₀@r²SCAN quasiparticle energies with their ground state, 2 runs (10 atoms): 11 s (3×3×3 k-mesh, 686 bands, 100 eV screening cutoff) and 26 s (6 k-points, 1,388 bands, 165 eV screening cutoff) on 16 vCPUs (AMD EPYC).", "G₀W₀@r²SCAN quasiparticle energies with their ground state (10 atoms, 6 k-points, 2,686 bands, 260 eV screening cutoff): 43 s on 60 vCPUs (AMD EPYC).", "r²SCAN+rVV10 single point with band energies (10 atoms, 36 k-points, bands at 10 k-points): 13 s on 4 vCPUs (Intel Xeon).", "r²SCAN single point, 2 runs (10 atoms): 12 s (36 k-points) and 30 s (144 k-points) on 4 vCPUs (Intel Xeon).", "r²SCAN single point with band energies, 7 runs (10 atoms): from 7 s (36 k-points, bands at 1 k-point) to 35 s (36 k-points, bands at 64 k-points) on 4 vCPUs (Intel Xeon), summing to 1.8 min.", "r²SCAN DFPT permittivity and Born charges with their ground state (10 atoms, 96 k-points, 384-point k-mesh for the field's response in a reduced basis, 640-point k-mesh for the sum of the electric susceptibility): 2.0 min on 16 vCPUs (AMD EPYC).", "BSE@r²SCAN singlet and triplet excitons with their ground state and RPA screening, 5 runs (10 atoms, 7 valence and 6 conduction bands, 222 empty bands in the screening, 50 eV screening cutoff): from 14 s (3×3×3 k-mesh) to 11 min (162 k-points) on 16 vCPUs, summing to 17 min.", "BSE@r²SCAN singlet and triplet excitons with their ground state and RPA screening (10 atoms, 525 k-points, 7 valence and 6 conduction bands, 222 empty bands in the screening, 50 eV screening cutoff): 53 min on 60 vCPUs (AMD EPYC).", "BSE@r²SCAN singlet and triplet excitons with their ground state and RPA screening (10 atoms, 3×3×3 k-mesh, 38 valence and 36 conduction bands, 723 empty bands in the screening, 110 eV screening cutoff): 79 s on 32 vCPUs (AMD EPYC).", "BSE@G₀W₀@r²SCAN singlet exciton with its quasiparticle energies and ground state (10 atoms, 3×3×3 k-mesh, 7 valence and 6 conduction bands, 626 empty bands in the screening, 100 eV screening cutoff): 4.4 min on 16 vCPUs (Intel Xeon).", "r²SCAN+SOC single point with band energies (10 atoms, 36 k-points, with a search for the band edges over many further k-points): 11 s on 16 vCPUs (AMD EPYC).", "Together these used 61 vCPU-hours."]}}